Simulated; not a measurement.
{"formula": "C14H8N6O4Pb", "space_group": "P2_12_12", "property": "spin–orbit splittings at the band edges", "method": {"name": "r²SCAN with spin–orbit coupling", "program": "dft", "known_error": "In our tests on 11 semiconductors with no atom heavier than tellurium, r²SCAN's split-off energies were typically 5% under the measured ones (in Carrier and Wei, arXiv:cond-mat/0403409), while its gaps are usually too narrow, and its spin splittings have had only one test against measurement (Sakano et al., arXiv:1205.3005)."}, "notes": ["The bands, and so the gap, were made self-consistent with spin–orbit coupling, with no atom moved.", "Coordinates of k are in the reciprocal axes of the conventional cell.", "The remaining notes are on the crystal's structure and ground state.", "The gap in r²SCAN+rVV10 is typically 20 to 30% too narrow, by our tests."], "structure": {"cell": {"a": 11.729, "b": 15.03, "c": 3.647}, "sites": [["Pb", "2a", 0, 0, 0.1686], ["C", "4c", 0.078, 0.3842, 1.0055], ["C", "4c", 0.0795, 0.2225, 0.1431], ["C", "4c", 0.1343, 0.3047, 0.1438], ["C", "4c", 0.1943, 0.8953, 0.7457], ["C", "4c", 0.203, 0.7327, 0.5902], ["C", "4c", 0.2356, 0.1543, 0.3993], ["C", "4c", 0.2464, 0.3101, 0.2762], ["O", "4c", 0.0225, 0.6143, 0.8947], ["O", "4c", 0.0884, 0.9008, 0.643], ["N", "4c", 0.1289, 0.1488, 0.2662], ["N", "4c", 0.1443, 0.4579, 1.0032], ["N", "4c", 0.2448, 0.9657, 0.8848], ["H", "4c", -0.0058, 0.2164, 0.0307], ["H", "4c", 0.1056, 0.5171, 0.9298], ["H", "4c", 0.1166, 0.7327, 0.488], ["H", "4c", 0.2283, 0.5928, 0.4983]], "relaxed_in": "r²SCAN+rVV10", "starting_structure": "a measured one from the Crystallography Open Database"}, "values": {"r²SCAN_gap_without_the_coupling_eV": 2.19, "r²SCAN_gap_with_the_coupling_eV": 2.12, "valence_top_at": "zone-boundary point k = (0, 0, 0.5)", "conduction_bottom_at": "near k = (0, 0.42, 0.5)", "valence_spin_splitting_meV": 0, "valence_spin_splitting_coefficient_α_eV_Å": "under 0.05", "conduction_spin_splitting_meV": 13, "conduction_spin_splitting_coefficient_α_eV_Å": 0.19}, "ground_state": {"method": "r²SCAN+rVV10", "program": "dft", "energy_above_hull_meV_per_atom": 237, "magnetic_order": "none"}, "notes_on_the_results": {"notes": ["Without the coupling, neither edge is a threefold level that lies clear of the other bands, so no split-off energy is given.", "Spins at the valence edge: the band's two branches lie within 1 meV of each other. Near the zone-boundary point k = (0, 0, 0.5) they have no splitting that is linear in k, or one with a coefficient under 0.05 eV Å. The fit gives about 0.008, which is too small to be resolved here.", "Spins at the conduction edge: the band's two branches lie 13 meV apart. The edge lies 0.035 Å⁻¹ from the zone-boundary point k = (0, 0.5, 0.5), where time reversal makes them meet, and 3.9 meV lower than the band there. Near that point they part by 2αk, with a linear coefficient α of 0.19 eV Å along [0 1 0] and next to nothing across it. The spins keep mostly to one axis, along [0 1 0]. Their component along it makes up 100% of their squared length, with each direction of k weighted by its splitting squared. Rashba's pattern makes up 0% of the spins' squared length, with the same weights."]}, "run_times": {"this_property": ["r²SCAN single point, 2 runs (66 atoms): 8 s (20 k-points) and 27 s (72 k-points) on 16 vCPUs (AMD EPYC).", "r²SCAN single point with band energies, 3 runs (66 atoms, 20 k-points): from 17 s (bands at 10 k-points) to 2.1 min (bands at 65 k-points) on 16 vCPUs, summing to 2.9 min.", "r²SCAN+SOC single point with band energies (66 atoms, 20 k-points, with a search for the band edges over many further k-points): 4.3 min on 16 vCPUs (AMD EPYC).", "Together these used 2.1 vCPU-hours."]}}